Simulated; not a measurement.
{"formula": "Ag2Au6Ge", "space_group": "Cmmm", "property": "Mössbauer parameters", "of": {"nucleus": "197Au"}, "method": {"name": "r²SCAN", "program": "dft", "known_error": "Those of linear gold(I) were 11 to 38% too small, and those of square-planar gold(III) up to 1.9 mm/s off, most of all where the measured one is near zero."}, "notes": ["Spin–orbit coupling is left out, which can move the gradients at and beside Au. In our tests it moved some heavy elements' by next to nothing, and Bi's in Bi₂Se₃ by over half.", "Where the asymmetry is near 1, the signs and Vzz's axis say little."], "caution": "Some of these results are doubtful; see the notes after them.", "values": {"sites": {"Au1": {"isomer_shift_mm_per_s": null, "quadrupole_splitting_mm_per_s": 0.47, "Vzz_1e21_V_per_m2": 4.45, "asymmetry": 0.02, "Vzz_axis": "along a (towards a neighbouring Au)"}, "Au2": {"isomer_shift_mm_per_s": null, "quadrupole_splitting_mm_per_s": 0.3, "Vzz_1e21_V_per_m2": 2.47, "asymmetry": 0.91, "Vzz_axis": "at 16° to its shortest bond (to Ge)"}}}, "structure": {"cell": {"a": 8.004, "b": 14.16, "c": 2.842}, "sites": [["Ag", "4i", 0, 0.1843, 0], ["Au", "4g", 0.1713, 0, 0], ["Au", "8q", 0.1799, 0.3393, 0.5], ["Ge", "2c", 0.5, 0, 0.5]], "relaxed_in": "r²SCAN", "starting_structure": "a calculated one from the Alexandria database"}, "ground_state": {"method": "r²SCAN", "program": "dft", "energy_above_hull_meV_per_atom": 87, "magnetic_order": "none"}, "notes_on_the_results": {"notes": ["The parameters are for atoms at rest. Velocities are for the γ ray of 77.3 keV. The splitting has the sign of eQVzz, for the ground level's tabulated quadrupole moment Q of +547 mb (Stone, IAEA, INDC(NDS)-0833, 2021). A site's number counts its element's sites in the structure's order.", "At Au1 the isomer shift comes out as +0.20 mm/s.", "At Au1, a coarser mesh of k-points changes the quadrupole splitting by 0.05 mm/s.", "At Au2 the isomer shift comes out as +0.67 mm/s.", "At Au2, a coarser mesh of k-points changes the quadrupole splitting by 0.03 mm/s.", "By Löwdin's projections in the DFT code, Au1's d orbitals hold 9.75 electrons, and dxy + dx²−y² − (dxz + dyz)/2 − dz² is +0.02, with z along the axis of Vzz; Au2's d orbitals hold 9.75 electrons, and dxy + dx²−y² − (dxz + dyz)/2 − dz² is +0.05, with z along the axis of Vzz. These counts move charge from anions to cations, so they compare only between sites with like neighbours, and to about 0.03 electron. A positive imbalance makes Vzz more positive, but uneven p orbitals, which aren't counted, often outweigh it.", "The isomer shift is against a source in Pt, from the density at the nucleus by a straight line that is fitted to the measured shifts of 12 sites. It misses those by nearly a fifth of their range, so the shift isn't given as a value.", "The remaining notes are on the crystal's structure and ground state.", "The crystal's relaxation began in space group C2/m with 9 atoms in the primitive cell, and ended within 0.03 Å of the higher symmetry of space group Cmmm."]}, "run_times": {"this_property": ["r²SCAN single point with electric field gradients (9 atoms, 2,400 k-points): 1.7 min on 16 vCPUs (Intel Xeon).", "r²SCAN single point with electric field gradients on a coarser k-mesh as a check (9 atoms, 1,152 k-points): 4.8 min on 4 vCPUs (Intel Xeon).", "r²SCAN single point (9 atoms, 560 k-points): 13 s on 16 vCPUs (AMD EPYC).", "Together these used 50 vCPU-minutes."]}}